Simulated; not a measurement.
{"formula": "C6H5N3O3", "space_group": "P2_1/c", "property": "band gap", "method": {"name": "HSE06, without phonons or spin–orbit coupling, but for the values that name the coupling", "program": "dft", "known_error": ""}, "notes": ["Coordinates of k are in the reciprocal axes of the conventional cell."], "values": {"band_gap_eV": 3.81, "gap_type": "direct", "valence_top_at": "zone-boundary point k = (0.5, 0, 0)", "conduction_bottom_at": "zone-boundary point k = (0.5, 0, 0)", "least_direct_gap_eV": 3.81, "band_gap_with_spin_orbit_eV": 3.81}, "structure": {"cell": {"a": 6.131, "b": 13.152, "c": 8.823, "beta": 104.99}, "sites": [["C", "4e", 0.0723, 0.2015, 0.4017], ["C", "4e", 0.089, 0.1959, 0.8753], ["C", "4e", 0.2288, 0.0302, 0.3918], ["C", "4e", 0.2329, 0.1371, 0.3649], ["C", "4e", 0.403, 0.1762, 0.3027], ["C", "4e", 0.4103, 0.2202, 0.7803], ["H", "4e", 0.0278, 0.64, 0.6015], ["H", "4e", 0.0613, 0.6725, 0.0508], ["H", "4e", 0.2614, 0.0798, 0.8044], ["H", "4e", 0.4618, 0.6836, 0.7653], ["H", "4e", 0.4706, 0.6271, 0.2244], ["O", "4e", 0.2381, 0.5385, 0.2882], ["O", "4e", 0.2716, 0.5271, 0.5397], ["O", "4e", 0.268, 0.6751, 0.429], ["N", "4e", 0.2338, 0.5565, 0.9138], ["N", "4e", 0.2551, 0.1603, 0.8168], ["N", "4e", 0.2601, 0.5807, 0.4217]], "relaxed_in": "r²SCAN+rVV10", "starting_structure": "a measured one from the Crystallography Open Database"}, "ground_state": {"method": "r²SCAN+rVV10", "program": "dft", "energy_above_hull_meV_per_atom": 482, "band_gap_eV": 2.48, "magnetic_order": "none"}, "notes_on_the_results": {"notes": ["Spin–orbit coupling doesn't change the gap in r²SCAN on this structure, and so is taken not to change HSE06's.", "The remaining notes are on the crystal's structure and ground state.", "Its volume ends 8% smaller than in the measured structure from which it began. The calculation leaves out thermal and zero-point expansion."]}, "run_times": {"this_property": ["HSE06 single point with band energies (68 atoms, 12 k-points, bands at 6 k-points): 18 s on 32 vCPUs (AMD EPYC).", "r²SCAN single point, 2 runs (68 atoms): 14 s (12 k-points) and 35 s (72 k-points) on 16 vCPUs (Intel Xeon).", "r²SCAN single point with band energies, 3 runs (68 atoms, 12 k-points): from 20 s (bands at 17 k-points) to 26 s (bands at 46 k-points) on 16 vCPUs (Intel Xeon), summing to 69 s.", "r²SCAN+SOC single point with band energies (68 atoms, 12 k-points, with a search for the band edges over many further k-points): 19 s on 16 vCPUs (AMD EPYC).", "Together these used 46 vCPU-minutes.", "Of these, the runs added for a study of the band edges with spin–orbit coupling (methods run: r²SCAN, r²SCAN+SOC) used 37 vCPU-minutes.", "A calculation may also rest on runs that weren't added for it."]}}